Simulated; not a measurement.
{"formula": "Tb5O4(SeO3)2Cl3", "space_group": "C2/m", "property": "refractive index and optical absorption", "method": {"name": "r²SCAN by independent particles, moved to HSE06's gap, without excitons, local fields, phonons or spin–orbit coupling", "program": "our DFT code"}, "notes": ["Local fields, which are strong in a molecule or a molecular ion, would lower the index most along its bonds, and can halve the birefringence. The 4f electrons of Tb are held in the core, so every transition from or to them is missing, and the real crystal can absorb light below these onsets.", "The remaining notes are on the crystal's structure and ground state.", "Tb is calculated as trivalent, with its 4f electrons held in the core, so their moment and levels are left out. Its PAW file is pslibrary's, regenerated with an added f projector that was set by agreement with VASP.", "Tb's filled 4f level can really lie above the anions' bands, and narrow the gap greatly.", "The gap in r²SCAN is usually too narrow, unless a real 4f level lies inside it."], "structure": {"cell": {"a": 12.186, "b": 5.455, "c": 9.811, "beta": 90.62}, "sites": [["Tb", "2a", 0, 0, 0], ["Tb", "4i", 0.2876, 0, 0.8961], ["Tb", "4i", 0.4012, 0, 0.235], ["Se", "4i", 0.0923, 0, 0.3159], ["Cl", "2d", 0, 0.5, 0.5], ["Cl", "4i", 0.1641, 0, 0.6497], ["O", "4i", 0.2257, 0, 0.2843], ["O", "8j", 0.0563, 0.2375, 0.2048], ["O", "8j", 0.1441, 0.2543, 0.9408]], "relaxed_in": "r²SCAN", "starting_structure": "a calculated one from the Materials Project"}, "values": {"refractive_index_at_long_wavelengths": 1.9, "electronic_permittivity": 3.59, "refractive_index_at_589_nm": 1.93, "refractive_index_at_589_nm_by_polarisation": {"at 27° from c": 1.87, "along b": 1.93, "at 27° from a": 1.98}, "birefringence_at_long_wavelengths": 0.1, "birefringence_at_589_nm": 0.107, "abbe_number": 43, "onset_of_direct_absorption_at_1_per_μm_eV": 5.72, "onset_above_band_gap_eV": 0.33, "onset_of_direct_absorption_at_10_per_μm_eV": 5.96, "direct_absorption_at_589_nm_per_μm": 0, "efficiency_of_an_ideal_solar_cell_0.5_μm_thick_by_direct_absorption_percent": 0.0}, "ground_state": {"method": "r²SCAN", "program": "our DFT code", "energy_above_hull_meV_per_atom": 1, "magnetic_order_without_4f_moments": "none"}, "notes_on_the_results": {"notes": ["Every transition is moved up by 1.06 eV, which makes the least direct gap 5.56 eV, as in HSE06. The band gap in HSE06 is 5.39 eV, and without phonons nothing is absorbed between the two.", "The transition across r²SCAN's least direct gap, at Γ, is forbidden or nearly so: its Kane energy 2|p|²/m is under 0.01 eV. The first transition at that point whose mean Kane energy is 1 eV or more lies 1.62 eV higher.", "Some polarisation reaches 1 per μm at 5.69 eV, and at 5.91 eV all of them do, a spread of 0.22 eV. The first polarisation lies at 8° from a and the last at 32° from c, 66° apart.", "Up to 13 eV, the mean ε₂, smoothed, has peaks of 5.4 at 9.4 eV and 5.0 at 11.5 eV.", "The onsets share the error of HSE06's gap. In our tests on crystals other than halides to which it gave 4 to 6 eV, HSE06 missed 14 measured band gaps by 0.4 eV on average, nearly always too narrow, and 28 edges of absorption by as much, either way."], "on_the_method": {"known_error": "We have no test with 4f electrons held in the core, and in our tests on 54 other crystals with direct gaps over 1.2 eV, it missed the refractive index measured below the gap by 3% on average."}}, "run_times": {"this_property": ["Our DFT code, HSE06 single point with band energies (20 atoms, 24 k-points, bands at 6 k-points): 2.9 min on 16 vCPUs (AMD EPYC).", "Our DFT code, r²SCAN single point with independent-particle optics, 2 runs (20 atoms, 60 k-points): 31 s (1 k-point for the optics, 62 empty bands) and 7.0 min (92 empty bands) on 4 vCPUs (AMD EPYC).", "Together these used 76 vCPU-minutes."]}}